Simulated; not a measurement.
{"material": "amorphous La₀.₆Hf₀.₄O₁.₄₆N₀.₁₆ on 4H-SiC", "family": "amorphous insulators on GaN and silicon carbide", "design": {"channel": "4H-SiC", "host": "La", "guest": "Hf", "share": 0.4, "nitrogen": 0.1}, "what": "one cell of amorphous La₀.₆Hf₀.₄O₁.₄₆N₀.₁₆", "formula": "Hf15La22N6O54", "method": "Quenched from the melt with the learned potential PET-MAD, which also gave the vibrations, and relaxed with its cell in r²SCAN (our DFT code). The gap with vibrations is from one snapshot, so its difference from the gap at rest is noisy. A gap is at Γ. It passes over one filled level for every 20 anions, and up to as many empty ones that are spread over fewer than ten atoms. The optical permittivity is from r²SCAN in VASP.", "check_against_measurements": {"summary": "Barriers for holes were compared with 18 photoemission values from three groups, mostly of simple oxides on GaN. A change of insulator within one group's values was 0.63 eV off, against 1.03 eV for predicting no change, but among the metal oxides alone it was hardly better than predicting no change. Barriers for electrons failed the same check (1.6 eV off, no better than no change), and oxynitrides, the interface's own dipole and the other properties are unchecked.", "properties": {"barrier for holes": {"bar": "missed, with an error in a change of 0.63 eV, where 0.5 was allowed and predicting no change gives 1.03", "least_change_taken_as_resolved": "0.65 eV"}}, "failed": {"barrier for electrons": "an error in a change of 1.63 eV, against a bar of 0.50 and 1.60 for predicting no change"}}, "known_limit": "Against 12 measured cases on GaN and SiC, ten of this method's conduction edges were within about 0.8 eV, as often high as low. MgO's was about 3 eV too low, and that of an oxide of Al and Ti 1.5 eV too high. So a change in the barrier for electrons between insulators was no better than predicting none.", "caveats": ["By our own rule, a cell is partly crystallised if its cations' strongest Bragg peak is over half a perfect crystal's. Glassy ones have 0.15 to 0.4 of it, and some lie between.", "The hybrid's gaps of these glasses can miss those of real films by about 2 eV either way. Silica's is 9.9 eV against a measured 8.9 (Afanas'ev and Stesmans, 2000), and MgO's barriers on GaN are 2.3 eV for holes and 0.1 for electrons, against a measured 1.2 and 2.8 (Supardan and colleagues, 2019)."], "quench_ps": 13.8, "partly_crystallised": false, "density_g_cm3": 6.914, "optical_permittivity_zz": 4.176, "gap_ev": {"r2scan": 3.193, "hse06": 4.021, "dielectric_dependent_pbe0": 4.676, "dielectric_dependent_pbe0_with_vibrations": 4.379}, "cations": {"Hf": {"anions_around": 5.467, "median_bond_angstrom": 2.074}, "La": {"anions_around": 6.773, "median_bond_angstrom": 2.491}}, "largest_force_left_ev_angstrom": 0.062, "structure_from_learned_potential": {"lattice_angstrom": [[11.683, 0.0, 0.0], [0.0, 11.683, 0.0], [0.0, 0.0, 11.683]], "sites_fractional": [["O", 0.0318, 0.6155, 0.2335], ["Hf", 0.3549, 0.2003, 0.0971], ["O", 0.2535, 0.3419, 0.1734], ["O", 0.7547, 0.8742, 0.3771], ["La", 0.0552, 0.2728, 0.0822], ["O", 0.356, 0.1241, 0.7523], ["O", 0.658, 0.1757, 0.9839], ["La", 0.4828, 0.4901, 0.8563], ["O", 0.9068, 0.2171, 0.9656], ["O", 0.0231, 0.6819, 0.003], ["O", 0.676, 0.6557, 0.315], ["O", 0.7898, 0.0057, 0.0679], ["N", 0.3086, 0.6012, 0.2675], ["O", 0.247, 0.8393, 0.0182], ["Hf", 0.7716, 0.267, 0.5952], ["Hf", 0.0947, 0.3416, 0.6371], ["O", 0.5962, 0.8385, 0.1583], ["O", 0.5194, 0.692, 0.9256], ["La", 0.874, 0.7088, 0.3456], ["La", 0.4046, 0.7608, 0.6515], ["N", 0.8794, 0.9442, 0.5834], ["O", 0.6149, 0.8147, 0.6924], ["La", 0.994, 0.0669, 0.6929], ["La", 0.2696, 0.9962, 0.8993], ["La", 0.6068, 0.0487, 0.1425], ["O", 0.2777, 0.6939, 0.7926], ["O", 0.6344, 0.3781, 0.8732], ["O", 0.9115, 0.9666, 0.8564], ["O", 0.4658, 0.4102, 0.4689], ["O", 0.3551, 0.1421, 0.4683], ["O", 0.1729, 0.9714, 0.7244], ["O", 0.3482, 0.8496, 0.2758], ["La", 0.9522, 0.0086, 0.3887], ["Hf", 0.3466, 0.7253, 0.9413], ["O", 0.7987, 0.1962, 0.7579], ["La", 0.1574, 0.7654, 0.1843], ["La", 0.1995, 0.2234, 0.366], ["O", 0.9836, 0.8694, 0.2423], ["O", 0.7386, 0.7821, 0.9238], ["La", 0.6851, 0.9914, 0.5416], ["La", 0.5564, 0.2424, 0.3977], ["O", 0.2258, 0.4254, 0.7483], ["N", 0.5502, 0.9998, 0.3542], ["O", 0.1437, 0.2125, 0.7324], ["O", 0.402, 0.313, 0.9529], ["La", 0.9019, 0.8467, 0.0411], ["La", 0.6512, 0.6555, 0.0882], ["O", 0.0163, 0.4443, 0.9722], ["N", 0.2046, 0.3772, 0.5087], ["O", 0.9512, 0.5175, 0.4576], ["La", 0.8378, 0.8054, 0.7201], ["Hf", 0.9435, 0.5513, 0.0958], ["La", 0.6413, 0.3432, 0.0884], ["O", 0.7851, 0.4925, 0.0367], ["N", 0.2879, 0.5742, 0.0019], ["La", 0.8416, 0.3827, 0.8629], ["O", 0.2999, 0.6078, 0.529], ["Hf", 0.3287, 0.7237, 0.3923], ["La", 0.8669, 0.3116, 0.34], ["O", 0.2977, 0.1, 0.2364], ["Hf", 0.2882, 0.2744, 0.8188], ["O", 0.6587, 0.0073, 0.8302], ["Hf", 0.5943, 0.8498, 0.8526], ["Hf", 0.6012, 0.8203, 0.3266], ["O", 0.8368, 0.6894, 0.1465], ["La", 0.1398, 0.5359, 0.3846], ["Hf", 0.7989, 0.0896, 0.919], ["O", 0.6176, 0.1818, 0.6019], ["Hf", 0.268, 0.0452, 0.6004], ["Hf", 0.3448, 0.4932, 0.1399], ["Hf", 0.3794, 0.9949, 0.3635], ["O", 0.2168, 0.1889, 0.9685], ["O", 0.9604, 0.4045, 0.1946], ["O", 0.4816, 0.5637, 0.6621], ["O", 0.4314, 0.0686, 0.0218], ["Hf", 0.8941, 0.5444, 0.6132], ["O", 0.7076, 0.368, 0.4604], ["O", 0.4235, 0.3412, 0.7214], ["La", 0.5577, 0.1915, 0.8023], ["O", 0.1562, 0.7378, 0.3901], ["N", 0.3364, 0.9087, 0.5183], ["O", 0.4906, 0.2433, 0.1908], ["O", 0.0165, 0.1787, 0.2868], ["Hf", 0.3533, 0.4497, 0.589], ["O", 0.9953, 0.4475, 0.7275], ["O", 0.7946, 0.1436, 0.4615], ["O", 0.4211, 0.8735, 0.8388], ["O", 0.9499, 0.2711, 0.5711], ["La", 0.6142, 0.5567, 0.4991], ["O", 0.7116, 0.2412, 0.2442], ["O", 0.7733, 0.4327, 0.6673], ["La", 0.1132, 0.5805, 0.8459], ["O", 0.5127, 0.4986, 0.1003], ["O", 0.7826, 0.6625, 0.5609], ["O", 0.1243, 0.0812, 0.5078], ["O", 0.5015, 0.7339, 0.4477], ["O", 0.9679, 0.6645, 0.7144]]}, "structure_after_r2scan": {"lattice_angstrom": [[11.856, -0.226, 0.02], [-0.226, 11.938, 0.095], [0.02, 0.095, 11.342]], "sites_fractional": [["O", 0.0248, 0.6377, 0.233], ["Hf", 0.3546, 0.1964, 0.0994], ["O", 0.2543, 0.3342, 0.1723], ["O", 0.7513, 0.8779, 0.3767], ["La", 0.0634, 0.2829, 0.0802], ["O", 0.3553, 0.1246, 0.7539], ["O", 0.6727, 0.1846, 0.9863], ["La", 0.4809, 0.489, 0.8531], ["O", 0.9171, 0.216, 0.9653], ["O", 0.015, 0.683, 0.9918], ["O", 0.6698, 0.662, 0.3129], ["O", 0.7913, 0.0059, 0.0746], ["N", 0.3056, 0.5933, 0.2555], ["O", 0.2507, 0.828, 0.0208], ["Hf", 0.7747, 0.2666, 0.5956], ["Hf", 0.094, 0.3437, 0.6351], ["O", 0.5954, 0.8392, 0.1524], ["O", 0.518, 0.6908, 0.9237], ["La", 0.8685, 0.7139, 0.3494], ["La", 0.4103, 0.7615, 0.6479], ["N", 0.8772, 0.9457, 0.5842], ["O", 0.6187, 0.8266, 0.6917], ["La", 0.9972, 0.0641, 0.6955], ["La", 0.2797, 0.9901, 0.9064], ["La", 0.6122, 0.0539, 0.1442], ["O", 0.2774, 0.6983, 0.7897], ["O", 0.6332, 0.3814, 0.8769], ["O", 0.9071, 0.9692, 0.8596], ["O", 0.4642, 0.4108, 0.4614], ["O", 0.3551, 0.1403, 0.467], ["O", 0.1695, 0.9755, 0.7362], ["O", 0.3434, 0.8478, 0.2806], ["La", 0.9422, 0.0156, 0.3867], ["Hf", 0.3481, 0.7194, 0.9426], ["O", 0.8041, 0.1948, 0.7588], ["La", 0.1508, 0.79, 0.1984], ["La", 0.2, 0.2174, 0.3664], ["O", 0.9784, 0.8764, 0.2457], ["O", 0.7377, 0.7807, 0.9203], ["La", 0.6824, 0.9946, 0.5464], ["La", 0.5526, 0.2432, 0.405], ["O", 0.2268, 0.4205, 0.7457], ["N", 0.549, 0.996, 0.3572], ["O", 0.1453, 0.2119, 0.7233], ["O", 0.4031, 0.3103, 0.9535], ["La", 0.8969, 0.8476, 0.0392], ["La", 0.6501, 0.6551, 0.0916], ["O", 0.0116, 0.4495, 0.973], ["N", 0.2009, 0.3771, 0.4994], ["O", 0.946, 0.5299, 0.4523], ["La", 0.8366, 0.7988, 0.7166], ["Hf", 0.9454, 0.5576, 0.0976], ["La", 0.6326, 0.3464, 0.0912], ["O", 0.7883, 0.4828, 0.0572], ["N", 0.2963, 0.5589, 0.985], ["La", 0.8405, 0.3775, 0.8706], ["O", 0.3033, 0.6024, 0.5282], ["Hf", 0.3313, 0.7047, 0.3826], ["La", 0.866, 0.3097, 0.3312], ["O", 0.294, 0.0906, 0.2344], ["Hf", 0.2877, 0.2705, 0.8154], ["O", 0.6545, 0.0109, 0.8452], ["Hf", 0.5955, 0.8525, 0.8584], ["Hf", 0.5997, 0.8237, 0.3258], ["O", 0.8345, 0.6884, 0.1448], ["La", 0.1261, 0.5268, 0.3634], ["Hf", 0.803, 0.0919, 0.922], ["O", 0.619, 0.1823, 0.6076], ["Hf", 0.2668, 0.0461, 0.6055], ["Hf", 0.3455, 0.4849, 0.1326], ["Hf", 0.3792, 0.9903, 0.3682], ["O", 0.2185, 0.1819, 0.9701], ["O", 0.9922, 0.4207, 0.2099], ["O", 0.4836, 0.5614, 0.6566], ["O", 0.4407, 0.0793, 0.0173], ["Hf", 0.893, 0.5429, 0.6138], ["O", 0.7095, 0.3675, 0.4577], ["O", 0.4203, 0.3397, 0.7158], ["La", 0.555, 0.1921, 0.812], ["O", 0.1652, 0.7253, 0.391], ["N", 0.3409, 0.916, 0.5324], ["O", 0.484, 0.2453, 0.2005], ["O", 0.0143, 0.185, 0.2791], ["Hf", 0.3503, 0.4484, 0.5822], ["O", 0.9985, 0.4493, 0.7231], ["O", 0.7934, 0.1453, 0.4617], ["O", 0.4253, 0.8711, 0.8444], ["O", 0.9499, 0.278, 0.5609], ["La", 0.6123, 0.5536, 0.4942], ["O", 0.7083, 0.2354, 0.2421], ["O", 0.7777, 0.4256, 0.6721], ["La", 0.1138, 0.5819, 0.8408], ["O", 0.5121, 0.4993, 0.1012], ["O", 0.7797, 0.6562, 0.5629], ["O", 0.1239, 0.0746, 0.5057], ["O", 0.4985, 0.7327, 0.4456], ["O", 0.9648, 0.6627, 0.7133]]}, "run_times": ["r²SCAN and HSE06 on the channel's crystal in our DFT code (8 atoms): 8 s on 16 vCPUs (Intel Xeon).", "melt, quench and vibrations of the glass with PET-MAD, 6 runs (97 atoms): 1,845 to 2,354 s each on 4 vCPUs (AMD EPYC).", "r²SCAN relaxation of the glass in our DFT code, 6 runs (97 atoms): 405 to 953 s each on 16 vCPUs (AMD EPYC, Intel Xeon).", "levels of the glass in our DFT code, once with HSE06 and twice with dielectric-dependent PBE0, 6 runs (97 atoms): 450 to 757 s each on 16 vCPUs (AMD EPYC, Intel Xeon).", "melt and quench of the insulator on the channel with PET-MAD, 10 runs (271 atoms): 576 to 1,571 s each on 16 vCPUs (AMD EPYC, Intel Xeon).", "r²SCAN relaxation of the stack in our DFT code, 10 runs (367 atoms): 285 to 672 s each on 16 vCPUs (AMD EPYC, Intel Xeon)."]}